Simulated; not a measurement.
{"formula": "Dy6CoTe2", "space_group": "P-62m", "property": "Bader charges", "method": {"name": "r²SCAN+rVV10, with Bader's analysis of the density", "program": "our DFT code", "known_error": "In our tests on ten compounds of lanthanides with 4f in the core, our DFT code's charge on the lanthanide was 0.03 to 0.08 e higher than VASP's, and no other element's differed by more."}, "notes": ["Sites are numbered by element in the order of the structure's list, and are given only where an element's atoms differ by 0.05 e or more.", "A Bader charge is not an oxidation state: in a salt it's usually smaller, and in an alloy it also counts how the atoms share the space.", "Our own script averages the atoms' charges, and gives any maximum of the density on a bond between two like atoms of a non-metal or metalloid to those atoms.", "Electrons between the atoms, as in an electride, count as an atom's unless the density has a maximum there.", "The values leave out spin–orbit coupling.", "The remaining notes are on the crystal's structure and ground state.", "Dy is calculated as trivalent, with its 4f electrons held in the core, so their moment and levels are left out. Its PAW file is pslibrary's, regenerated with an added f projector that was set by agreement with VASP.", "The ground state's values with spin–orbit coupling are our DFT code's without it, plus the changes that VASP finds in r²SCAN, since our DFT code can't add it with our PAW files that hold 4f electrons in the core.", "r²SCAN+rVV10 can give a metal moments that are too large, or that the real one lacks, and can choose the wrong order."], "caution": "The crystal's structure or ground state is in some doubt; see the notes after the results.", "values": {"mean_charges_e": {"Dy": 0.95, "Co": -2.3, "Te": -1.7}, "charges_of_unlike_sites_e": {"Dy1": 1.01, "Dy2": 0.89}, "mean_basin_volumes_Å3": {"Dy": 21.8, "Co": 27.9, "Te": 36.5}}, "structure": {"cell": {"a": 8.263, "c": 3.924}, "sites": [["Dy", "3f", 0.4004, 0, 0], ["Dy", "3g", 0.7653, 0, 0.5], ["Co", "1a", 0, 0, 0], ["Te", "2d", "1/3", "2/3", 0.5]], "relaxed_in": "r²SCAN+rVV10", "starting_structure": "a calculated one from the Materials Project"}, "ground_state": {"method": "r²SCAN+rVV10", "program": "our DFT code", "energy_above_hull_meV_per_atom": 10, "magnetic_order_without_4f_moments": "ferromagnetic", "kind_of_order_is_decided_in_this_method": false}, "notes_on_the_results": {"notes": ["The remaining notes are on the crystal's structure and ground state.", "The magnetic order is undecided, since the lowest states are too close to rank with confidence.", "Spin–orbit coupling takes the ground state's largest spin moment from 0.99 to 0.66 μB, as VASP has it in r²SCAN.", "Its lanthanide's own metal may have a lower magnetic order or stacking than we have counted, which could raise the energy above the hull slightly."]}, "run_times": {"this_property": ["Our DFT code, r²SCAN+rVV10 single point with Bader charges (9 atoms, 468 k-points, spin-polarised): 58 s on 16 vCPUs (AMD EPYC)."]}}